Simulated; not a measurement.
{"formula": "WMo2Se2S4", "space_group": "P3m1", "property": "electronic permittivity and Born charges", "method": {"name": "HSE06 perturbation theory, with the ions held, on the structure from r²SCAN+rVV10", "program": "dft", "known_error": "In our tests of HSE06 on 19 crystals without moments, the electronic permittivity was typically 2% from the measured one, and at worst 35% too low."}, "notes": ["The indices and the reflectance, at normal incidence, hold well below the gap and above the vibrations, and the polarisability is by Clausius and Mossotti's relation. A single permittivity is a mean over directions, and the single index and the reflectance follow from the mean electronic permittivity. The principal indices are listed lowest first, and the birefringence is their spread.", "Tensors have x along a and y in the plane of a and b, and a Born tensor is that of the atom at its site's listed position, with a row for each direction of the field. An element's sites are numbered in the structure's order.", "The structure's stability wasn't tested in HSE06.", "The values leave out spin–orbit coupling.", "The remaining notes are on the crystal's structure and ground state.", "With spin–orbit coupling a gap in r²SCAN+rVV10 is usually too narrow, so it needn't be nearer the real one than the gap without."], "caution": "Some of these results are doubtful; see the notes after them.", "values": {"electronic_permittivity": 11.0, "refractive_index": 3.31, "principal_refractive_indices": [2.245, 3.733, 3.733], "birefringence": 1.488, "reflectance_below_the_gap": 0.287, "electronic_polarisability_Å3_per_formula_unit": 32.2, "electronic_permittivity_tensor": [[13.9, 0, 0], [0, 13.9, 0], [0, 0, 5.04]], "born_charges_e": [{"site": "W", "mean": -1.01, "tensor": [[-1.29, 0, 0], [0, -1.29, 0], [0, 0, -0.47]]}, {"site": "Mo1", "mean": -0.79, "tensor": [[-0.98, 0, 0], [0, -0.98, 0], [0, 0, -0.43]]}, {"site": "Mo2", "mean": -0.82, "tensor": [[-0.99, 0, 0], [0, -0.99, 0], [0, 0, -0.49]]}, {"site": "Se1", "mean": 0.52, "tensor": [[0.66, 0, 0], [0, 0.66, 0], [0, 0, 0.24]]}, {"site": "Se2", "mean": 0.51, "tensor": [[0.66, 0, 0], [0, 0.66, 0], [0, 0, 0.2]]}, {"site": "S1", "mean": 0.4, "tensor": [[0.49, 0, 0], [0, 0.49, 0], [0, 0, 0.23]]}, {"site": "S2", "mean": 0.42, "tensor": [[0.48, 0, 0], [0, 0.48, 0], [0, 0, 0.28]]}, {"site": "S3", "mean": 0.39, "tensor": [[0.48, 0, 0], [0, 0.48, 0], [0, 0, 0.21]]}, {"site": "S4", "mean": 0.4, "tensor": [[0.48, 0, 0], [0, 0.48, 0], [0, 0, 0.22]]}]}, "structure": {"cell": {"a": 3.214, "c": 19.592}, "sites": [["W", "1a", 0, 0, 0], ["Mo", "1a", 0, 0, 0.3573], ["Mo", "1b", "1/3", "2/3", 0.6729], ["Se", "1b", "1/3", "2/3", 0.0866], ["Se", "1b", "1/3", "2/3", 0.9134], ["S", "1a", 0, 0, 0.5942], ["S", "1a", 0, 0, 0.7517], ["S", "1b", "1/3", "2/3", 0.2786], ["S", "1b", "1/3", "2/3", 0.436]], "relaxed_in": "r²SCAN+rVV10", "starting_structure": "a calculated one from the Alexandria database"}, "ground_state": {"method": "r²SCAN+rVV10", "program": "dft", "energy_above_hull_meV_per_atom": 41, "magnetic_order": "none"}, "notes_on_the_results": {"notes": ["Where the gap without exact exchange is narrow or closed, as it is here, HSE06's electronic permittivity can be far off.", "The remaining notes are on the crystal's structure and ground state.", "In a separate calculation of its elastic constants at 0 K, a strain lowered the structure's energy, so it came out mechanically unstable. These values are for it undistorted.", "Another structure of this formula, one from the Materials Project in space group P3m1 too but with its atoms arranged differently, lies 6 meV per atom below the crystal.", "At its size, the gap in r²SCAN+rVV10 is typically 20 to 40% too narrow, by our tests, and can be under half the real one."]}, "run_times": {"this_property": ["HSE06 single point (9 atoms, 98 k-points): 38 s on 16 vCPUs (Intel Xeon).", "HSE06 DFPT permittivity and Born charges with their ground state (9 atoms, 98 k-points, 128-point k-mesh for the field's response in a reduced basis, 1,600-point k-mesh for the sum of the electric susceptibility, 16-point k-mesh for the exact exchange in that response): 29 min on 32 vCPUs (Intel Xeon).", "Together these used 16 vCPU-hours."]}}